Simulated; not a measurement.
{"formula": "Sr2CuTiSe5", "space_group": "Cmc2_1", "property": "orbital make-up of the electronic states", "method": {"name": "r²SCAN, with Löwdin's projections of the states", "program": "our DFT code", "known_error": "In our tests on 61 crystals, our DFT code and VASP agreed within 0.05 eV on a centre and 1 point on a share nine times in ten, but another choice of orbitals often changes a share by 10 to 60% of itself, and typically moves a centre by 0.1 eV, or by 0.3 for an early metal's d and 0.7 for a metal's p."}, "notes": ["Our DFT code projects the states on free atoms' orbitals, made orthogonal by Löwdin's method, and our own script averages over energy, so counts and shares are approximate.", "A shell's centre is the mean energy of the middle 80% of its filled states, over all its element's atoms, and its marks are the means around their 10% and 90% points. Its count includes its share of the bonds, so a formally empty shell has one too.", "Energies are from the Fermi level, and states are counted down to −12 eV, or −17 for Ti 3d and Se 4p. A shell may have gaps between its marks, so its centre is a mean and needn't be a level. Weight in a distant band can pull a mark far out, and the centre too.", "Densities of states are of both spins, and are converged to about 5%, except beside narrow peaks and in dips. Those at the Fermi level are averaged over about 0.1 eV, so beside a steep edge they take in its tail.", "The rest of the states lies in shells that aren't named, such as most elements' outer s, or in no orbital, as between the atoms. Most metals' empty p shells aren't projected on, so their neighbours' counts and shares take in part of that weight.", "The empty d shell of Sr is projected on for the shares, and not for the counts.", "The d shell of Sr is wide enough to take in part of the neighbours' states, so its weight at the Fermi level can be too high.", "These states are calculated without spin–orbit coupling, which would split Se 4p."], "structure": {"cell": {"a": 3.925, "b": 18.046, "c": 12.389}, "sites": [["Sr", "4a", 0, 0.1227, 0], ["Sr", "4a", 0, 0.1192, 0.3694], ["Cu", "4a", 0, 0.4288, 0.1125], ["Ti", "4a", 0, 0.198, 0.6966], ["Se", "4a", 0, 0.0565, 0.7172], ["Se", "4a", 0, 0.2939, 0.3365], ["Se", "4a", 0, 0.3005, 0.0526], ["Se", "4a", 0, 0.3418, 0.6874], ["Se", "4a", 0, 0.4981, 0.9512]], "relaxed_in": "r²SCAN", "starting_structure": "a calculated one from the Alexandria database"}, "values": {"filled_shells": {"Cu 3d": {"electrons_per_atom": 9.6, "centre_eV": -2.53, "lower_mark_eV": -3.8, "upper_mark_eV": -0.9}, "Ti 3d": {"electrons_per_atom": 2.6, "centre_eV": -2.61, "lower_mark_eV": null, "upper_mark_eV": -0.8}, "Se 4p": {"electrons_per_atom": 4.9, "centre_eV": -2.38, "lower_mark_eV": -4.2, "upper_mark_eV": -0.6}}, "states_at_the_fermi_level_per_eV_per_atom": 0.45, "mean_states_per_eV_per_atom_in_ranges_from_the_fermi_level": {"−1.5 to 0 eV": 0.76, "−0.3 to 0 eV": 0.42, "0 to 0.3 eV": 0.34, "0 to 1.5 eV": 0.51}, "shares_at_the_fermi_level_percent": {"Se 4p": 68, "Cu 3d": 18, "Ti 3d": 9, "Sr 4d": 3, "the rest": 3}, "states_at_the_fermi_level_per_eV_per_atom_of_its_element": {"Sr 4d": 0.059, "Cu 3d": 0.71, "Ti 3d": 0.36, "Se 4p": 0.55}}, "ground_state": {"method": "r²SCAN", "program": "our DFT code", "energy_above_hull_meV_per_atom": 79, "magnetic_order": "none"}, "notes_on_the_results": {"notes": ["Part of Ti 3d lies far down, among the s bands, which pull its lower mark down to −6.3 eV, so that isn't given as a value.", "Within 1.5 eV of the Fermi level the density of states, per eV and atom and averaged over about 0.1 eV, is highest (1.18) at +1.30 eV. It stays above half of that from +0.93 to +1.48 eV. Within 1.5 eV of the Fermi level it is lowest (0.076) at +0.40 eV."]}, "run_times": {"this_property": ["Our DFT code, r²SCAN single point with density of states, 2 runs (18 atoms, 243 k-points, 1,734-point k-mesh for the density of states): 3.9 to 8.1 min each on 16 vCPUs.", "Of these, the runs added for the analysis of the shells (methods run: r²SCAN) used 2.2 vCPU-hours.", "Of these, the runs added for the analysis of the Fermi level (methods run: r²SCAN) used 62 vCPU-minutes.", "A calculation may also rest on runs that weren't added for it."]}}